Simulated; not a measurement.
{"title": "On amorphous AlOF, HI hands one I to one Al atom, and leaves with one of the surface's halogen atoms", "sort": "barrier of a ligand exchange", "process": "A model of a step in thermal atomic layer etching. Materials and reagents are varied systematically, so this pair needn't be a known or workable etch.", "equation": "F* + HI → I* + HF", "notation": "A star marks what is bound to the surface. Each gas is the one written molecule, though some would condense or form dimers, as those of Al and Ga do strongly.", "surface": "amorphous AlOF. The reacting atom is one of the top Al atoms, chosen for its bonds to F. It starts with 4 F and 2 O as neighbours, of which 1 F is terminal. Only paths that hand the ligand to that atom were searched. A deeper search found a form 0.21 eV lower in r²SCAN+rVV10, from which no path was sought.", "series": [{"series": "On fluorides and fluorinated surfaces, HI hands one I to a metal atom, and leaves with one of the surface's halogen atoms", "what_changes": "the surface", "here": "amorphous AlOF"}, {"series": "On amorphous AlOF, HL hands one L to one Al atom, and leaves with one of the surface's halogen atoms", "what_changes": "the ligand L", "here": "I"}], "method": {"slab": "The slab is the lowest of 16 melts that were quenched within about 25 ps by the learned potential PET-MAD with D3(BJ). Both its sides were relaxed in r²SCAN+rVV10 before its lowest atoms were held. For this record DFT relaxed all but the 50 held atoms of the slab's 108 (Al₃₆O₃₆F₃₆), in a periodic cell of 11.80 by 11.80 Å at 90° (1.39 nm²) that is 25 Å high.", "dft": "Plane-wave PAW DFT, with a cutoff of 570 eV (around which the plane waves fade out), the Γ point alone, Gaussian smearing of 0.02 eV and a dipole correction. Each gas is one molecule in a box, at the same cutoff. Structures were converged on r²SCAN+rVV10's own forces, to 0.03 eV/Å unless a doubt says otherwise, by our optimiser, in which a learned potential only chooses the next point. Each energy is then a single point with a search for lower electronic states, magnetic ones included. The values in HSE06-D3(BJ), rev-vdW-DF2, RPBE and ωB97M-V are such single points on r²SCAN+rVV10's structures, and not those methods' own minima or saddles. RPBE has no dispersion term, so can put a state that dispersion binds, as it does a large adsorbed molecule, far too high.", "search": "Paths were searched with the potential PET-MAD (PET-MAD-S 1.6, learned from r²SCAN without spin), with D3(BJ) added. From 15 choices of reacting atoms it relaxed 202 poses with the bonds half made, tried to climb from 33 of them to saddles, and drove the bonds from 20 other starts, and found 29 paths, repeats included. The choices were of these sorts: H goes to a terminal F of the same Al atom; H goes to a bridging F of the same Al atom; H goes to a terminal F that isn't bonded to that Al atom; H goes to a bridging F that isn't bonded to that Al atom. 2 of the lowest paths were then tried in DFT. The record gives one that runs downhill from the gas if there is one, and otherwise the lowest, preferring those without side reactions. Each saddle has a negative curvature in DFT, and was followed down on both sides. A lower path, or another reaction altogether, may exist. Any barrier between the gas and the path's start wasn't searched for in DFT. Where a path's products lie above its saddle, it was ranked mostly by their energy in the potential. The potential also searched for deeper bound states, from about 30 starts in which the ligand had already passed. By the potential, none was deep enough for its rise to the products to exceed the path's largest.", "zero_point_terms": "They are harmonic, from the vibrations of 13 atoms at and around the reacting bonds, with all the others held.", "warnings": "The optimiser's points go through the program's interface for dynamics, which can warn of a trajectory's energy whenever the search jumps to an unrelated structure. A real change of electronic state at a given structure shows against its single point, and is then listed as a doubt."}, "known_errors": ["This sort missed our check against the temperatures at which chlorosilanes begin to exchange Cl for F on fluoride powders, which tests only an order. Over 14 cases, the path's highest point over the free reagent in r²SCAN+rVV10 put 16 of 22 like pairs (73%) in the measured order, where the mark was 75% and chance gives 50%. No other reagent or sort of surface was tested. Si(CH₃)₄, which doesn't react, lay above SiCl₄ on 5 of the 5 fluorides that have both values, where the mark was 5 of 6. No single step's measured barrier was found.", "A search with twice the effort and another seed led DFT to a highest saddle or a product over 0.1 eV lower in 8 of 28 repeated cases (by up to 1.19 eV), and to another sort of outcome in 3. On bare oxides alone, it found a lower one in 4 of 7. A finer k-mesh changed 14 cases' energies by 0.003 eV on average (0.4% of their mean size), and by at most 0.01.", "Molecules and crystals passed our check of the changes between like cases, against measured or tabulated enthalpies, which include the vibrations that these energies lack. r²SCAN+rVV10's mean errors, with their shares of the enthalpies' mean size, were 0.17 eV (5%) for 19 sublimations of halides, 0.10 eV (9%) for 13 gaseous dimers and adducts, 0.31 eV (33%) for 9 gas reactions that each exchange two to four F for Cl (half of it from InF₃ alone) and 0.33 eV (35%) for 4 reactions that form gaseous acetylacetonates. In the first two groups its values mostly lie above the enthalpies. On r²SCAN+rVV10's structures the four shares were 4, 8, 50 and 52% in HSE06-D3(BJ); 11, 10, 39 and 46% in rev-vdW-DF2; 43, 42, 41 and 53% in RPBE; 4, 5, 35 and 24% in ωB97M-V.", "Energies are electronic ones, extrapolated to no smearing, with no zero-point, thermal or entropy terms and no spin–orbit coupling. They hold for this slab and coverage, and the slab's size wasn't varied for this case."], "doubts": ["An amorphous surface has many unlike sites, and this is one site of one small model.", "Some of these results are doubtful; see the notes after them."], "reacting_bonds": {"site_and_mechanism": "H goes to a bridging F of the same Al atom", "bonds_to_form": ["I110–Al1", "H109–F57"], "bonds_to_break": ["H109–I110"], "bonds_free_to_break_or_stay": ["F57–Al1", "F57–Al3"]}, "outcome": "One saddle was found on the path. The step's largest rise is from the adsorbed complex to the products apart.", "values": [{"quantity": "barrier", "definition": "The energy of the saddle less that of the adsorbed complex. The path itself starts 0.48 eV above the latter, and no barrier between those two was calculated.", "eV": {"r²SCAN+rVV10": 1.02, "HSE06-D3(BJ)": 1.03, "rev-vdW-DF2": 1.01, "RPBE": 1.04, "ωB97M-V": 0.98}, "agreement": "The slab's 4 methods with dispersion span 0.05 eV, or 5% of r²SCAN+rVV10's value.", "zero_point_term_to_add_eV": {"r²SCAN+rVV10": 0.03}}, {"quantity": "saddle's energy from the gas", "definition": "The energy of the saddle less that of the reactants apart. It's negative where the saddle lies below the gas's level.", "eV": {"r²SCAN+rVV10": 0.32, "HSE06-D3(BJ)": 0.26, "rev-vdW-DF2": 0.42, "RPBE": 0.98, "ωB97M-V": 0.37}, "agreement": "The slab's 4 methods with dispersion agree on the sign, and span 0.16 eV, or 50% of r²SCAN+rVV10's value. RPBE, without dispersion, has the same sign as r²SCAN+rVV10.", "zero_point_term_to_add_eV": {"r²SCAN+rVV10": 0.07}}, {"quantity": "reverse barrier", "definition": "The energy of the saddle less that of the path's end.", "eV": {"r²SCAN+rVV10": 0.0, "HSE06-D3(BJ)": 0.03, "rev-vdW-DF2": 0.0, "RPBE": 0.01, "ωB97M-V": 0.04}, "agreement": "The slab's 4 methods with dispersion span 0.04 eV.", "zero_point_term_to_add_eV": {"r²SCAN+rVV10": -0.02}}, {"quantity": "largest rise", "definition": "Each method's own largest rise from one state to a later one, between the reactants and the products, among the states that it calculated. In r²SCAN+rVV10 it's from the adsorbed complex to the products apart.", "eV": {"r²SCAN+rVV10": 1.22, "HSE06-D3(BJ)": 1.03, "rev-vdW-DF2": 1.1, "RPBE": 1.04, "ωB97M-V": 1.05}, "agreement": "The slab's 4 methods with dispersion span 0.19 eV, or 16% of r²SCAN+rVV10's value.", "zero_point_term_to_add_eV": {"r²SCAN+rVV10": 0.0}}, {"quantity": "adsorption energy", "definition": "The energy of the adsorbed complex less that of the reactants apart. It's negative where the gas binds, before it reacts. Only places near the reacting sites were searched.", "eV": {"r²SCAN+rVV10": -0.7, "HSE06-D3(BJ)": -0.77, "rev-vdW-DF2": -0.59, "RPBE": -0.06, "ωB97M-V": -0.61}, "agreement": "The slab's 4 methods with dispersion agree on the sign, and span 0.18 eV, or 26% of r²SCAN+rVV10's value. RPBE, without dispersion, has the same sign as r²SCAN+rVV10.", "zero_point_term_to_add_eV": {"r²SCAN+rVV10": 0.05}}, {"quantity": "reaction energy", "definition": "The energy of the products apart less that of the reactants apart. It's negative where the step releases energy. The surface after was relaxed from this path's end, and may not be in its lowest form.", "eV": {"r²SCAN+rVV10": 0.52, "HSE06-D3(BJ)": 0.25, "rev-vdW-DF2": 0.51, "RPBE": 0.68, "ωB97M-V": 0.44}, "agreement": "The slab's 4 methods with dispersion agree on the sign, and span 0.27 eV, or 52% of r²SCAN+rVV10's value. RPBE, without dispersion, has the same sign as r²SCAN+rVV10.", "zero_point_term_to_add_eV": {"r²SCAN+rVV10": 0.05}}, {"quantity": "reaction energy before anything leaves", "definition": "The energy of the path's end less that of the reactants apart.", "eV": {"r²SCAN+rVV10": 0.32, "HSE06-D3(BJ)": 0.23, "rev-vdW-DF2": 0.42, "RPBE": 0.98, "ωB97M-V": 0.33}, "agreement": "The slab's 4 methods with dispersion agree on the sign, and span 0.19 eV, or 59% of r²SCAN+rVV10's value. RPBE, without dispersion, has the same sign as r²SCAN+rVV10.", "zero_point_term_to_add_eV": {"r²SCAN+rVV10": 0.09}}, {"quantity": "desorption energy of what leaves", "definition": "The energy of the products apart less that of the path's end. It includes the surface's relaxation afterwards, and no barrier to it was searched for.", "eV": {"r²SCAN+rVV10": 0.2, "HSE06-D3(BJ)": 0.02, "rev-vdW-DF2": 0.09, "RPBE": -0.3, "ωB97M-V": 0.11}, "agreement": "The slab's 4 methods with dispersion agree on the sign, and span 0.18 eV, or 90% of r²SCAN+rVV10's value. RPBE, without dispersion, has the opposite sign to r²SCAN+rVV10.", "zero_point_term_to_add_eV": {"r²SCAN+rVV10": -0.04}}, {"quantity": "reaction energy once the surface has settled", "definition": "The same equation's energy, with the surface after in the lowest form that a separate search found for the ligand on that atom. It was relaxed by DFT, at a cutoff of 570 eV throughout, and no path to it was calculated. This record's doubts don't cover that form. It counts from the lower form of the starting surface, and not from the path's own. In that form, 1 of the surface's own O has changed site. That state's energy includes this, on which the methods can differ much. Any moves count from a rebuilt surface, 0.21 eV below the prepared one in r²SCAN+rVV10, in which the Al atom has 4 F and 2 O as neighbours. An O and an F have also traded sites about 5 Å from that atom, which gives 0.05 eV of that gain.", "eV": {"r²SCAN+rVV10": 0.37, "rev-vdW-DF2": 0.43, "RPBE": 0.61, "HSE06-D3(BJ)": 0.11, "ωB97M-V": 0.34}, "agreement": "The slab's 4 methods with dispersion agree on the sign, and span 0.32 eV, or 86% of r²SCAN+rVV10's value. RPBE, without dispersion, has the same sign as r²SCAN+rVV10."}], "rate_constants": {"about": "log₁₀ of rates in s⁻¹ over one saddle at one site, by harmonic transition-state theory. Each takes its method's energies, and r²SCAN+rVV10's quantum vibrations of the atoms that the zero-point terms cover, with those under 50 cm⁻¹ raised to that. The spread is that of the methods with dispersion. It isn't the whole error, since tunnelling, other paths, anharmonic motion and the other atoms' entropy are left out. None is given where a barrier is too low for the theory, or from a molecule that the method binds by under 3kT. They haven't been checked against measurements, and aren't rates of growth or etching.", "tables": [{"of": "From the gas over the saddle. It's for a free site and an ideal gas at 1 Torr, and holds while adsorbed molecules mostly desorb again. None is given where they would mostly fill the site. The products lie above this saddle, so the whole step can be far slower.", "rates": [{"celsius": 150, "log10_per_second": {"r²SCAN+rVV10": -2.9, "HSE06-D3(BJ)": -2.2, "rev-vdW-DF2": -4.0, "RPBE": -10.8, "ωB97M-V": -3.5}, "spread_in_decades": 1.8}, {"celsius": 250, "log10_per_second": {"r²SCAN+rVV10": -2.0, "HSE06-D3(BJ)": -1.4, "rev-vdW-DF2": -2.9, "RPBE": -8.4, "ωB97M-V": -2.5}, "spread_in_decades": 1.5}, {"celsius": 350, "log10_per_second": {"r²SCAN+rVV10": -1.4, "HSE06-D3(BJ)": -0.9, "rev-vdW-DF2": -2.1, "RPBE": -6.7, "ωB97M-V": -1.8}, "spread_in_decades": 1.2}]}, {"of": "From the adsorbed complex over the saddle. The molecule can desorb instead, so this doesn't rank gases by how readily they react. The products lie above this saddle, so the whole step can be far slower.", "rates": [{"celsius": 150, "log10_per_second": {"r²SCAN+rVV10": -0.3, "HSE06-D3(BJ)": -0.5, "rev-vdW-DF2": -0.1, "RPBE": null, "ωB97M-V": 0.2}, "spread_in_decades": 0.7}, {"celsius": 250, "log10_per_second": {"r²SCAN+rVV10": 2.1, "HSE06-D3(BJ)": 2.0, "rev-vdW-DF2": 2.2, "RPBE": null, "ωB97M-V": 2.5}, "spread_in_decades": 0.5}, {"celsius": 350, "log10_per_second": {"r²SCAN+rVV10": 3.7, "HSE06-D3(BJ)": 3.6, "rev-vdW-DF2": 3.8, "RPBE": null, "ωB97M-V": 4.1}, "spread_in_decades": 0.5}]}]}, "notes": ["The potential also found a route to the products apart with no saddle, whose top it puts at +0.5 eV, so the gas may be able to leave without crossing this one."], "states": {"about": "All of these are r²SCAN+rVV10's, unless a key names another method. An atom's number is its place in the cell, and a bonded neighbour is any atom within about 1.3 times the sum of the covalent radii, which at a saddle can be a mere contact. Energies count from the surface before the step, with any arriving gas far away. An imaginary wavenumber is from DFT's curvature along a direction that the optimiser's model gave, so its size is a lower limit. Stiff vibrations are the harmonic ones above 1300 cm⁻¹, of the atoms around the reacting bonds alone. A slab's gap and edges are those of the whole thin slab at its k-points, surface states and underside included, so they aren't the material's own. Where a molecule has no bound empty level, its LUMO is a state of its box. The dipole is the whole cell's, and is positive where its positive end is on top.", "in_order": [{"state": "the surface before the step", "is": "a minimum", "lengths_Å": {"F57–Al1": 2.08, "F57–Al3": 1.75}, "bonded_neighbours_Å": {"Al1": "F51 1.69, F59 1.93, F38 1.98, F57 2.08, O92 1.82, O83 1.91", "Al3": "F57 1.75, O102 1.84, O81 1.85, O104 1.87, O92 1.89", "F57": "Al3 1.75, Al1 2.08"}, "bader_charges_e": {"Al1": 2.63, "Al3": 2.59, "F57": -0.89}, "gap_eV": {"r²SCAN+rVV10": 4.65, "HSE06-D3(BJ)": 5.74}, "band_edges_from_the_vacuum_eV": {"r²SCAN+rVV10": {"highest_filled": -7.95, "lowest_empty": -3.31}, "HSE06-D3(BJ)": {"highest_filled": -8.81, "lowest_empty": -3.07}}, "dipole_e_Å": -0.02}, {"state": "the arriving gas", "is": "a molecule of HI", "lengths_Å": {"H109–I110": 1.61}, "stiff_vibrations_per_cm": [2320], "bonded_neighbours_Å": {"H109": "I110 1.61", "I110": "H109 1.61"}, "bader_charges_e": {"H109": -0.06, "I110": 0.06}, "homo_lumo_gap_eV": {"r²SCAN+rVV10": 5.61, "HSE06-D3(BJ)": 6.19}}, {"state": "the adsorbed complex", "is": "a minimum off the path, the lowest that was found with the gas whole, which may lie at another site", "energy_eV": -0.7, "lengths_Å": {"H109–I110": 1.66, "I110–Al17": 2.89, "H109–F63": 1.64}, "stiff_vibrations_per_cm": [1863], "bonded_neighbours_Å": {"Al17": "O104 1.80, O81 1.82, O86 1.85, O91 1.86, I110 2.89", "F63": "Al26 1.69", "H109": "I110 1.66", "I110": "H109 1.66, Al17 2.89"}, "bader_charges_e": {"Al17": 2.56, "F63": -0.85, "H109": 0.14, "I110": -0.1, "sum over the atoms from the gas": 0.04}, "gap_eV": {"r²SCAN+rVV10": 4.71, "HSE06-D3(BJ)": 5.78}, "dipole_e_Å": 0.29, "other_bonds_since_the_reactants": "Al17–I110 formed"}, {"state": "the path's start", "is": "a minimum", "energy_eV": -0.23, "lengths_Å": {"I110–Al1": 4.23, "H109–F57": 3.84, "H109–I110": 1.62, "F57–Al1": 2.09, "F57–Al3": 1.74}}, {"state": "the saddle", "is": "a saddle", "energy_eV": 0.32, "lengths_Å": {"I110–Al1": 2.88, "H109–F57": 1.02, "H109–I110": 2.06, "F57–Al1": 3.58, "F57–Al3": 2.0}, "angles_deg": {"H109–I110–Al1": 83, "F57–Al1–I110": 53, "I110–H109–F57": 145, "Al1–F57–H109": 68, "Al3–F57–H109": 98}, "imaginary_wavenumber_per_cm": 22, "stiff_vibrations_per_cm": [2266], "bonded_neighbours_Å": {"Al1": "F51 1.75, F38 1.97, F59 1.97, O92 1.85, O83 1.85, I110 2.88", "Al3": "O81 1.85, O92 1.85, O104 1.85, O102 1.86, F57 2.00, I110 3.12", "F57": "H109 1.02, Al3 2.00", "H109": "F57 1.02, I110 2.06", "I110": "H109 2.06, Al1 2.88, Al3 3.12"}, "bader_charges_e": {"Al1": 2.6, "Al3": 2.57, "F57": -0.81, "H109": 0.62, "I110": -0.6}, "gap_eV": {"r²SCAN+rVV10": 4.64, "HSE06-D3(BJ)": 5.33}, "dipole_e_Å": 0.03, "other_bonds_since_the_reactants": "Al30–F51 formed"}, {"state": "the path's end", "is": "a minimum", "energy_eV": 0.32, "lengths_Å": {"I110–Al1": 2.93, "H109–F57": 0.99, "H109–I110": 2.15, "F57–Al1": 3.68, "F57–Al3": 2.12}, "stiff_vibrations_per_cm": [2757], "bonded_neighbours_Å": {"Al1": "F51 1.73, F59 1.97, F38 1.97, O92 1.84, O83 1.85, I110 2.93", "Al3": "O104 1.85, O92 1.86, O81 1.86, O102 1.87, F57 2.12, I110 2.91", "F57": "H109 0.99, Al3 2.12", "H109": "F57 0.99", "I110": "Al3 2.91, Al1 2.93"}, "bader_charges_e": {"Al1": 2.6, "Al3": 2.56, "F57": -0.81, "H109": 0.66, "I110": -0.64}, "gap_eV": {"r²SCAN+rVV10": 4.7, "HSE06-D3(BJ)": 5.45}, "dipole_e_Å": 0.04, "other_bonds_since_the_reactants": "Al3–I110 formed"}, {"state": "the surface after the step", "is": "a minimum", "lengths_Å": {"I110–Al1": 2.98}, "bonded_neighbours_Å": {"Al1": "F51 1.73, F38 1.91, F59 1.96, O92 1.84, O83 1.84, I110 2.98", "Al3": "O102 1.84, O81 1.85, O104 1.87, O92 1.90, I110 2.58", "I110": "Al3 2.58, Al1 2.98"}, "bader_charges_e": {"Al1": 2.61, "Al3": 2.53, "I110": -0.73}, "gap_eV": {"r²SCAN+rVV10": 4.47, "HSE06-D3(BJ)": 5.17}, "band_edges_from_the_vacuum_eV": {"r²SCAN+rVV10": {"highest_filled": -7.77, "lowest_empty": -3.3}, "HSE06-D3(BJ)": {"highest_filled": -8.23, "lowest_empty": -3.05}}, "dipole_e_Å": -0.04, "other_bonds_since_the_reactants": "Al3–I110 formed"}, {"state": "the leaving gas", "is": "a molecule of HF", "lengths_Å": {"H109–F57": 0.92}, "stiff_vibrations_per_cm": [4093], "bonded_neighbours_Å": {"F57": "H109 0.92", "H109": "F57 0.92"}, "bader_charges_e": {"F57": -0.72, "H109": 0.72}, "homo_lumo_gap_eV": {"r²SCAN+rVV10": 9.74, "HSE06-D3(BJ)": 10.74}}]}, "structures": {"about": "Positions in Å of the reacting groups and the atoms that hold them, with the vacuum along +z. The minima and saddles are r²SCAN+rVV10's. The slab is periodic in its plane, so two bonded atoms may be printed a cell apart.", "the path's start": "Al1 8.34 4.41 13.28; Al3 8.20 7.26 13.66; F38 10.28 4.70 13.22; F51 8.59 2.88 13.96; F57 8.67 5.93 14.68; F59 6.56 4.73 13.95; O81 9.20 8.20 12.43; O83 7.48 3.70 11.72; O92 8.26 5.95 12.30; O102 6.38 7.44 13.88; O104 8.20 8.94 14.50; H109 9.56 4.68 18.20; I110 8.91 3.45 17.36", "the saddle": "Al1 8.31 4.26 13.24; Al3 8.28 7.36 13.67; F38 10.26 4.54 13.20; F51 8.51 2.60 13.76; F57 10.15 7.13 14.32; F59 6.46 4.64 13.82; O81 9.04 8.33 12.30; O83 7.51 3.71 11.66; O92 8.33 5.95 12.48; O102 6.43 7.47 13.91; O104 8.22 9.03 14.48; H109 9.96 6.49 15.10; I110 8.57 5.23 15.93", "the path's end": "Al1 8.31 4.27 13.23; Al3 8.27 7.34 13.70; F38 10.26 4.57 13.23; F51 8.53 2.65 13.80; F57 10.30 7.19 14.28; F59 6.47 4.65 13.82; O81 9.04 8.32 12.31; O83 7.51 3.71 11.66; O92 8.33 5.95 12.47; O102 6.42 7.47 13.88; O104 8.22 9.01 14.49; H109 10.13 6.63 15.07; I110 8.53 5.45 15.90"}, "notes_on_the_results": {"doubts": ["The path's start lies 0.48 eV above the adsorbed complex. No path up to it was converged, so a higher saddle may lie there.", "In the adsorbed complex, from which the barrier counts, the gas is bonded to Al17 and not to the reacting site. It binds there by 0.70 eV in r²SCAN+rVV10, so much of that value may be its release, and not the reaction's own barrier.", "This path leaves the surface 0.36 eV above its lowest form, so its reaction energy, and any rise to its products, overstate what the exchange has to cost from this start."]}, "run_times": ["search for a molecule's low forms with the learned potential OrbMol-v2, 2 runs (2 atoms): 9 to 16 s each on 8 vCPUs (AMD EPYC).", "search for the step's paths with the learned potential PET-MAD and D3(BJ) (110 atoms): 5,364 s on 16 vCPUs (AMD EPYC).", "r²SCAN+rVV10 relaxation, with the learned potential PET-MAD choosing the steps, 16 runs (108 to 110 atoms): 54 to 246 s each on 16 vCPUs (AMD EPYC, Intel Xeon, Intel Xeon 6975P-C).", "r²SCAN+rVV10 single point, with a search for lower electronic states, 19 runs (108 to 110 atoms): 50 to 262 s each on 16 vCPUs (AMD EPYC, AMD EPYC 9755, Intel Xeon, Intel Xeon 6975P-C).", "r²SCAN+rVV10 relaxation of a molecule in the DFT code, with the learned potential PET-MAD choosing the steps, 3 runs (2 atoms): 15 to 47 s each on 8 vCPUs (AMD EPYC, Intel Xeon).", "r²SCAN+rVV10 single point of a molecule in the DFT code, with a search for lower electronic states, 5 runs (2 atoms): 14 to 56 s each on 8 vCPUs (AMD EPYC, AMD EPYC 9755).", "r²SCAN+rVV10 search for saddles and their ends in the DFT code, with the learned potential PET-MAD choosing the steps (110 atoms): 455 s on 16 vCPUs (Intel Xeon).", "rev-vdW-DF2 single point of a molecule in the DFT code, with a search for lower electronic states, 4 runs (2 atoms): 14 to 21 s each on 8 vCPUs (AMD EPYC).", "RPBE single point of a molecule in the DFT code, with a search for lower electronic states, 4 runs (2 atoms): 8 to 11 s each on 8 vCPUs (AMD EPYC).", "HSE06-D3(BJ) single point of a molecule in the DFT code, with a search for lower electronic states, 4 runs (2 atoms): 13 to 23 s each on 8 vCPUs (AMD EPYC, Intel Xeon).", "ωB97M-V single point of a molecule in the DFT code, with a search for lower electronic states, 4 runs (2 atoms): 36 to 90 s each on 8 vCPUs (AMD EPYC).", "rev-vdW-DF2 single point, with a search for lower electronic states, 3 runs (108 atoms): 59 to 93 s each on 16 vCPUs (AMD EPYC 9755, Intel Xeon).", "RPBE single point, with a search for lower electronic states, 3 runs (108 atoms): 20 to 40 s each on 16 vCPUs (AMD EPYC, AMD EPYC 9755).", "HSE06-D3(BJ) single point, with a search for lower electronic states, 2 runs (108 atoms): 215 to 331 s each on 16 vCPUs (Intel Xeon, Intel Xeon 6975P-C).", "ωB97M-V single point, with a search for lower electronic states, 2 runs (108 atoms): 894 to 2,241 s each on 16 vCPUs (Intel Xeon).", "rev-vdW-DF2 single points on 4 structures in the DFT code, with a search for lower electronic states (110 atoms): 275 s on 16 vCPUs (AMD EPYC 9755).", "RPBE single points on 4 structures in the DFT code, with a search for lower electronic states (110 atoms): 140 s on 16 vCPUs (Intel Xeon).", "HSE06-D3(BJ) single points on 4 structures in the DFT code, with a search for lower electronic states (110 atoms): 53 s on one H100.", "ωB97M-V single points on 4 structures in the DFT code, with a search for lower electronic states (110 atoms): 97 s on one H100.", "r²SCAN+rVV10 force constants by finite differences in the DFT code, 5 runs (108 to 110 atoms): 781 to 1,324 s each on 16 vCPUs (AMD EPYC 9755, Intel Xeon).", "r²SCAN+rVV10 force constants by finite differences in the DFT code, 2 runs (2 atoms): 35 to 41 s each on 8 vCPUs (AMD EPYC).", "search for bound states with the learned potential PET-MAD and D3(BJ) (110 atoms): 406 s on 16 vCPUs (AMD EPYC).", "search for low forms with the learned potential PET-MAD and D3(BJ), 5 runs (104 to 108 atoms): 526 to 4,035 s each on 16 vCPUs (AMD EPYC, Intel Xeon).", "search for low forms with the learned potential PET-MAD and D3(BJ) (108 atoms): 3,454 s on 32 vCPUs (AMD EPYC).", "HSE06-D3(BJ) single point, with a search for lower electronic states (108 atoms): 13 s on one H100.", "ωB97M-V single point, with a search for lower electronic states (108 atoms): 32 s on one H100.", "r²SCAN+rVV10 relaxation of a molecule in the DFT code, with the learned potential OrbMol-v2 choosing the steps, 2 runs (2 atoms): 12 s each on 16 vCPUs (AMD EPYC)."]}